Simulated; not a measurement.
{"formula": "LaOs4As12", "space_group": "Im-3", "property": "optical response and colour of a metal", "method": {"name": "r²SCAN", "program": "dft", "known_error": "In our tests on 21 metals, its reflectance near 633 nm missed the measured one by 4 percentage points in the median, but by 19 to 28 in copper, TiN and AuAl₂, and in an earlier test by 38 in VN."}, "notes": ["The spectrum is that of independent particles, without local fields or spin–orbit coupling. The free electrons' damping isn't calculated, but taken as 0.1 eV. The transitions between bands are smeared by 0.1 eV, and their lifetimes, which would smooth peaks and dips, are left out.", "A reflectance is a flat surface's at normal incidence, and the colour is that of its mirror reflection in daylight. They and ε are means over polarisations. The film is free-standing and has that mean ε, and the sunlight is AM1.5G. The sphere is far smaller than the wavelength, and a value for a range is a mean over photon energy.", "r²SCAN misplaces the f levels of La, so the transitions from or to them are unreliable.", "The lowest plasmon is taken as the first energy at which ε₁ rises through zero with an ε₂ under 2, or under 5 if that zero is sharp. The strongest peak of energy loss can lie far higher. Over 8 eV ε₁ often grazes zero, so the plasmon can be many eV wide, and another zero could have counted. Its energy hasn't been tested against measurement."], "structure": {"cell": {"a": 8.576}, "sites": [["La", "2a", 0, 0, 0], ["Os", "8c", 0.25, 0.25, 0.25], ["As", "24g", 0, 0.1493, 0.3489]], "relaxed_in": "r²SCAN", "starting_structure": "a calculated one from the Materials Project"}, "values": {"unscreened_plasma_energy_of_free_electrons_eV": 2.0, "lowest_plasmon_eV": 18.33, "interband_onset_eV": null, "reflectance_percent": {"450 nm": 48, "550 nm": 45, "633 nm": 45, "650 nm": 46}, "permittivity_at_633_nm": {"ε1": 20, "ε2": 13}, "interband_ε2": {"0.5 eV": 9.8, "0.75 eV": 2.9, "1 eV": 4.2, "1.25 eV": 3.6, "1.5 eV": 3.2, "2 eV": 13, "3 eV": 19, "5 eV": 16}, "colour_CIELAB": {"L*": 73, "a*": 1, "b*": -3, "C*": 3}, "sunlight_absorbed_by_an_opaque_piece_percent": 57, "daylight_through_a_10_nm_film_percent": 25, "absorption_of_a_small_sphere_in_water_um2_per_um3": {"400 to 700 nm": 5.7, "700 to 1350 nm": 1.3}, "mean_interband_ε2_from_800_to_2500_nm": 4.1}, "ground_state": {"method": "r²SCAN", "program": "dft", "energy_above_hull_meV_per_atom": 0, "magnetic_order": "none"}, "notes_on_the_results": {"notes": ["The mean ε₁ first rises through zero at 0.57 eV, but with an ε₂ of 9.2 that is too damped to count as a plasmon. The lowest zero that is sharp, or has little loss, is the plasmon at 18.33 eV.", "Up to 8 eV, the mean ε₂ of the transitions between bands has a local peak of 23 at 4.0 eV. It is already over 1 at 0.3 eV, the lowest energy that is looked at, so no onset is given. A clear window, in which it stays under 1 just above the plasmon, is looked for only where the plasmon lies under 5 eV.", "Between 0.5 and 5 eV, a small sphere of it in water absorbs with its most prominent peak at 0.60 eV, where its cross-section for each volume is 6.0 μm² per μm³ and ε is 1.2 + 7.9i. By 5 eV that cross-section has risen further, to 33. The sphere's plasmon needs ε₁ near −3.5 and a small ε₂.", "The remaining notes are on the crystal's structure and ground state.", "The ground state's Fermi level lies about 0.9 eV below a gap of about 0.5 eV, with 1 hole between them for every 17 atoms."]}, "run_times": {"this_property": ["r²SCAN single point with independent-particle optics (17 atoms, 6×6×6 k-mesh, 252 bands, k·p interpolation between the k-points): 2.3 min on 4 vCPUs (AMD EPYC)."]}}